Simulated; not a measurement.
{"formula": "CdGa2Cl8", "space_group": "C2/m", "property": "spin–orbit splittings at the band edges", "method": {"name": "r²SCAN with spin–orbit coupling", "program": "dft", "known_error": "In our tests on 11 semiconductors with no atom heavier than tellurium, r²SCAN's split-off energies were typically 5% under the measured ones (in Carrier and Wei, arXiv:cond-mat/0403409), while its gaps are usually too narrow, and its spin splittings have had only one test against measurement (Sakano et al., arXiv:1205.3005)."}, "notes": ["The bands, and so the gap, were made self-consistent with spin–orbit coupling, with no atom moved.", "The crystal has an inversion, which with time reversal keeps every level twofold, so no band's spins are split.", "The remaining notes are on the crystal's structure and ground state.", "The gap of a halide in r²SCAN+rVV10 is typically 25 to 35% too narrow, by our tests."], "values": {"r²SCAN_gap_without_the_coupling_eV": 4.32, "r²SCAN_gap_with_the_coupling_eV": 4.31, "valence_top_at": "Γ", "conduction_bottom_at": "Γ", "valence_spin_splitting_meV": 0, "valence_spin_splitting_coefficient_α_eV_Å": 0, "conduction_spin_splitting_meV": 0, "conduction_spin_splitting_coefficient_α_eV_Å": 0}, "structure": {"cell": {"a": 12.774, "b": 7.568, "c": 6.077, "beta": 95.35}, "sites": [["Cd", "2a", 0, 0, 0], ["Ga", "4i", 0.1841, 0, 0.6317], ["Cl", "4i", 0.1767, 0, 0.268], ["Cl", "4i", 0.346, 0, 0.7528], ["Cl", "8j", 0.0931, 0.2247, 0.7509]], "relaxed_in": "r²SCAN+rVV10", "starting_structure": "a calculated one from the Open Quantum Materials Database"}, "ground_state": {"method": "r²SCAN+rVV10", "program": "dft", "energy_above_hull_meV_per_atom": 9, "magnetic_order": "none"}, "notes_on_the_results": {"notes": ["Without the coupling, neither edge is a threefold level that lies clear of the other bands, so no split-off energy is given.", "The remaining notes are on the crystal's structure and ground state.", "The crystal lies 9 meV per atom above another structure of this formula, one from the Materials Project in space group Pc."]}, "run_times": {"this_property": ["r²SCAN single point, 2 runs (11 atoms): 7 s (30 k-points) and 18 s (126 k-points) on 4 vCPUs (Intel Xeon).", "r²SCAN single point with band energies (11 atoms, 30 k-points, bands at 77 k-points): 6 s on 16 vCPUs (AMD EPYC).", "r²SCAN single point with band energies (11 atoms, 30 k-points, bands at 5 k-points): 10 s on 4 vCPUs (Intel Xeon).", "r²SCAN+SOC single point with band energies (11 atoms, 30 k-points, with a search for the band edges over many further k-points): 7 s on 16 vCPUs (AMD EPYC).", "Together these used 5.8 vCPU-minutes."]}}